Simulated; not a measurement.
{"formula": "Mn3In2F8", "space_group": "C2/m", "property": "refractive index and optical absorption", "method": {"name": "r²SCAN+U+rVV10 by independent particles, moved to HSE06's gap, without excitons, local fields, phonons or spin–orbit coupling", "program": "dft", "known_error": "We have no test on magnets, and in our tests on 54 other crystals with direct gaps over 1.2 eV, it missed the refractive index measured below the gap by 3% on average."}, "notes": ["In a magnet one shift for all transitions is crude, and those within an ion's own shell, which colour many such crystals, are missing. Its magnetic order, with its orbitals, has less symmetry than the given structure, and so adds to any difference between polarisations. Domains, or warmth, would average that part out. Local fields would lower the index and the absorption most for light polarised perpendicular to its layers. In our tests on four layered semiconductors, that index less the one within the layers was 0.2 to 0.6 too high, so a large birefringence may be half the real one, and a small one many times too small or of the wrong sign.", "Spin–orbit coupling, which is left out, may change the gap and this spectrum.", "The onsets share the error of HSE06's gap. We have no test on such magnets, and in our tests on 44 magnetic insulators of 3d metals HSE06 missed the measured gap by 0.7 eV on average.", "The remaining notes are on the crystal's structure and ground state.", "In our tests on five chlorides and bromides, the gap in r²SCAN with a U was up to 1.5 eV too narrow. We have tested no fluoride, whose gap may be several eV too narrow.", "r²SCAN+U+rVV10 can choose the wrong magnetic order, or give one to a crystal that really has none."], "caution": "The crystal's structure or ground state is in some doubt; see the notes after the results.", "values": {"refractive_index_at_long_wavelengths": 1.71, "electronic_permittivity": 2.91, "refractive_index_at_589_nm": 1.77, "refractive_index_at_589_nm_by_polarisation": {"nearly perpendicular to the bc plane": 1.69, "at 7° from c": 1.79, "along b": 1.82}, "birefringence_at_long_wavelengths": 0.094, "birefringence_at_589_nm": 0.127, "abbe_number": 15, "onset_of_direct_absorption_at_1_per_μm_eV": 3.99, "onset_above_band_gap_eV": 0.27, "onset_of_direct_absorption_at_10_per_μm_eV": 4.13, "direct_absorption_at_589_nm_per_μm": 0, "efficiency_of_an_ideal_solar_cell_0.5_μm_thick_by_direct_absorption_percent": 0.0}, "structure": {"cell": {"a": 13.932, "b": 6.368, "c": 5.527, "beta": 108.97}, "sites": [["Mn", "2a", 0, 0, 0], ["Mn", "4h", 0, 0.2587, 0.5], ["In", "4i", 0.3064, 0, 0.8455], ["F", "4i", 0.0775, 0, 0.3972], ["F", "4i", 0.4095, 0, 0.5707], ["F", "8j", 0.0812, 0.2463, 0.8957]], "relaxed_in": "r²SCAN+U+rVV10 (U = 1.7 eV on Mn)", "starting_structure": "a calculated one from the Alexandria database"}, "ground_state": {"method": "r²SCAN+U+rVV10", "program": "dft", "energy_above_hull_meV_per_atom": 88, "magnetic_order": "antiferromagnetic", "kind_of_order_is_decided_in_this_method": false}, "notes_on_the_results": {"notes": ["Every transition is moved up by 0.72 eV, which makes the least direct gap 3.91 eV, as in HSE06. The band gap in HSE06 is 3.72 eV, and without phonons nothing is absorbed between the two.", "The transition across r²SCAN+U+rVV10's least direct gap is weak: its Kane energy 2|p|²/m is 0.06 eV, as a mean over polarisations. The first transition at that point whose mean Kane energy is 1 eV or more lies 0.28 eV higher.", "Some polarisation reaches 1 per μm at 3.97 eV, and at 4.09 eV all of them do, a spread of 0.12 eV. The first polarisation lies at 25° from b and the last nearly perpendicular to the bc plane, 64° apart.", "Up to 11 eV, the mean ε₂, smoothed, has peaks of 3.9 at 4.6 eV, 3.1 at 5.4 eV and 1.6 at 10.0 eV.", "The remaining notes are on the crystal's structure and ground state.", "The magnetic order is undecided, since the lowest states are too close to rank with confidence.", "The gap depends on the order: in r²SCAN+U+rVV10 and on the same k-points, another state, with a net moment of 15.0 μB per formula unit, has a gap that is 0.15 eV narrower."]}, "run_times": {"this_property": ["HSE06 single point with band energies (26 atoms, 18 k-points, bands at 9 k-points, spin-polarised): 2.0 min on 16 vCPUs (AMD EPYC).", "r²SCAN+U+rVV10 single point with independent-particle optics, 2 runs (26 atoms, 120 k-points, spin-polarised): 1.8 min (1 k-point for the optics, 75 empty bands) and 88 min (122 empty bands) on 16 vCPUs (AMD EPYC).", "Together these used 24 vCPU-hours."]}}